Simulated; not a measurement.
{"formula": "CaBi2GaO6", "space_group": "R3", "property": "orbital make-up of the electronic states", "method": {"name": "r²SCAN, with Löwdin's projections of the states", "program": "our DFT code", "known_error": "In our tests on 61 crystals, our DFT code and VASP agreed within 0.05 eV on a centre and 1 point on a share nine times in ten, but another choice of orbitals often changes a share by 10 to 60% of itself, and typically moves a centre by 0.1 eV, or by 0.3 for an early metal's d and 0.7 for a metal's p."}, "notes": ["Our DFT code projects the states on free atoms' orbitals, made orthogonal by Löwdin's method, and our own script averages over energy, so counts and shares are approximate.", "A shell's centre is the mean energy of the middle 80% of its filled states, over all its element's atoms, and its marks are the means around their 10% and 90% points. Its count includes its share of the bonds, so a formally empty shell has one too.", "What a shell has below the lowest energy that is counted, as in the 2s bands of N, O and F, is left out, so its count can be short.", "Energies are from the valence-band top, and states are counted down to −12 eV, or −17 for Bi 6s and Ga 4s. A shell may have gaps between its marks, so its centre is a mean and needn't be a level. Weight in a distant band can pull a mark far out, and the centre too.", "The shares of the highest filled and the lowest empty state are means over any states that are degenerate with them. Those within 0.3 eV can differ, since a flatter band nearby can outweigh that state.", "The rest of the states lies in shells that aren't named, such as most elements' outer s, or in no orbital, as between the atoms. Most metals' empty p shells aren't projected on, so their neighbours' counts and shares take in part of that weight.", "The empty d shell of Ca is projected on for the shares, and not for the counts.", "The d shell of Ca is wide enough to take in part of the neighbours' states, so its weight in the filled states can be too high.", "These states are calculated without spin–orbit coupling, which would split Bi 6p.", "The remaining notes are on the crystal's structure and ground state.", "r²SCAN can choose the wrong magnetic order, or give one to a crystal that really has none."], "caution": "The crystal's structure or ground state is in some doubt; see the notes after the results.", "values": {"filled_shells": {"Bi 6s": {"electrons_per_atom": 1.6, "centre_eV": -8.8, "lower_mark_eV": -10.4, "upper_mark_eV": -1.0}, "Bi 6p": {"electrons_per_atom": 1.3, "centre_eV": -4.08, "lower_mark_eV": -5.2, "upper_mark_eV": -2.4}, "Ga 4s": {"electrons_per_atom": 0.5, "centre_eV": -6.0, "lower_mark_eV": -6.8, "upper_mark_eV": -5.2}, "Ga 4p": {"electrons_per_atom": 0.7, "centre_eV": -4.12, "lower_mark_eV": -5.5, "upper_mark_eV": -2.6}, "O 2p": {"electrons_per_atom": 5.0, "centre_eV": -2.85, "lower_mark_eV": -5.5, "upper_mark_eV": -1.2}}, "shares_within_0.3_eV_of_the_valence_band_top_percent": {"O 2p": 71, "Bi 6s": 21, "Bi 6p": 3, "Ca 3d": 1, "the rest": 3}, "shares_within_0.3_eV_of_the_conduction_band_bottom_percent": {"O 2p": 69, "Bi 6s": 21, "Bi 6p": 4, "Ca 3d": 1, "the rest": 4}, "shares_of_the_highest_filled_state_percent": {"O 2p": 71, "Bi 6s": 23, "Bi 6p": 2, "Ca 3d": 1, "the rest": 2}, "shares_of_the_lowest_empty_state_percent": {"O 2p": 68, "Bi 6s": 21, "Bi 6p": 5, "Ga 4p": 1, "the rest": 5}, "other_spins_edge_below_the_valence_band_top_eV": 0.27, "other_spins_edge_above_the_conduction_band_bottom_eV": 3.2, "top_and_bottom_have_opposite_spins": true}, "structure": {"cell": {"a": 5.67, "c": 14.802}, "sites": [["Ca", "3a", 0, 0, 0], ["Bi", "3a", 0, 0, 0.2146], ["Bi", "3a", 0, 0, 0.723], ["Ga", "3a", 0, 0, 0.5094], ["O", "9b", 0.0027, 0.4058, 0.7806], ["O", "9b", 0.0064, 0.7324, 0.6047]], "relaxed_in": "r²SCAN", "starting_structure": "a calculated one from the Alexandria database"}, "ground_state": {"method": "r²SCAN", "program": "our DFT code", "energy_above_hull_meV_per_atom": 100, "magnetic_order": "ferromagnetic", "kind_of_order_is_decided_in_this_method": false}, "notes_on_the_results": {"notes": ["The remaining notes are on the crystal's structure and ground state.", "The magnetic order is undecided, since the lowest states are too close to rank with confidence.", "The gap depends on the order: in r²SCAN and on the same k-points, another state, with opposed spins and no net moment, has a gap that is 0.12 eV wider.", "In r²SCAN, a gap as narrow as this crystal's is often half the real one, or less.", "By the formula's charges, its Bi has a partly filled s shell, so in the real crystal those ions may split into two valences, and have no moments. In our tests the lowest forms of BaBiO₃, SrBiO₃ and BiO₂ had two Bi sites and no moments."]}, "run_times": {"this_property": ["Our DFT code, r²SCAN single point with density of states, 2 runs (10 atoms, 7×7×7 k-mesh, 12×12×12 k-mesh for the density of states, spin-polarised): 49 to 59 s each on 16 vCPUs (AMD EPYC).", "Of these, the runs added for the analysis of the shells (methods run: r²SCAN) used 13 vCPU-minutes.", "Of these, the runs added for the analysis of the band edges (methods run: r²SCAN) used 16 vCPU-minutes.", "A calculation may also rest on runs that weren't added for it."]}}